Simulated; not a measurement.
{"formula": "Sr3GeN3", "space_group": "R-3", "property": "band gap under pressure", "method": {"name": "r²SCAN, from cells of slightly less and more volume with the shape and atoms relaxed, at 0 K", "program": "dft", "known_error": "In our tests of r²SCAN on nine mostly stiff crystals without moments, the gap's dE/d ln V was on average 1.0 eV from the measured one and its dE/dP 7 meV per GPa, though a soft crystal's error per GPa can be many times that."}, "caution": "Some of these results are doubtful; see the notes after them.", "values": {"gap_slope_with_pressure_meV_per_GPa": -12.9, "gap_slope_with_log_volume_eV": 0.9, "least_direct_gap_slope_with_log_volume_eV": -0.47, "hydrostatic_bulk_modulus_GPa": 69.5}, "structure": {"cell": {"a": 9.677, "c": 9.803}, "sites": [["Sr", "18f", 0.0504, 0.2801, 0.1723], ["Ge", "6c", 0, 0, 0.3698], ["N", "18f", 0.0408, 0.2051, 0.6927]], "relaxed_in": "r²SCAN", "starting_structure": "a calculated one from the Open Quantum Materials Database"}, "ground_state": {"method": "r²SCAN", "program": "dft", "energy_above_hull_meV_per_atom": 0, "band_gap_eV": 0.43, "magnetic_order": "none"}, "notes_on_the_results": {"notes": ["With 2% less and more volume (steps of 0.02 in ln V), and the shape and atoms relaxed, the pressure changes by +1.47 and −1.31 GPa, which is a bulk modulus of 69.5 GPa. Each 1% of volume changes a by 0.29% and c by 0.42%.", "The r²SCAN gap changes by −17 meV when squeezed and by +19 meV when stretched, so dE/d ln V is 0.90 eV and dE/dP is −12.9 meV per GPa.", "The least direct gap changes by +11 meV when squeezed and by −7 meV when stretched, so its dE/d ln V is −0.47 eV and its dE/dP is 6.7 meV per GPa.", "A slope of under 1 eV in the volume is within the method's error, so even its sign is unsure.", "The remaining notes are on the crystal's structure and ground state.", "In r²SCAN, a gap as narrow as this crystal's is often half the real one, or less."]}, "run_times": {"this_property": ["r²SCAN relaxation in a fixed cell, 5 runs (14 atoms, 160 k-points): from 10 s (3 steps) to 16 s (5 steps) on 16 vCPUs (AMD EPYC), summing to 68 s.", "r²SCAN single point with band energies, 3 runs (14 atoms, 100 k-points, bands at 42 k-points): 6 to 9 s each on 16 vCPUs (AMD EPYC), summing to 23 s.", "Together these used 24 vCPU-minutes."]}}